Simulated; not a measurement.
{"formula": "Rb2CdNiCl6", "space_group": "R-3m", "property": "electric field gradients and quadrupole couplings", "method": {"name": "r²SCAN+U+rVV10 (U = 2.4 eV on Ni)", "program": "our DFT code", "known_error": "In our tests on 74 crystals, none a known magnet or with a U, 83 quadrupole couplings lay typically 10% from the measured ones, but small ones can be far off, and in four salts with nearly degenerate d orbitals Fe's Mössbauer splittings were mostly 1.6 to 3 times too large."}, "notes": ["The gradients are for atoms at rest. Vzz is the tensor's principal value of largest size. A coupling is the size of eQVzz/h, for the isotope's tabulated quadrupole moment Q (Stone, IAEA, INDC(NDS)-0833, 2021). A site's number counts its element's sites in the structure's order.", "The gradients are those of the magnetic state, whose order, uneven filling of the orbitals or slight distortion can give a site a gradient or an asymmetry that the structure's symmetry forbids. Where it makes a site's atoms differ, the largest is given. An NQR line leaves out the hyperfine field of that order, which would split it.", "The remaining notes are on the crystal's structure and ground state.", "In our tests on five chlorides and bromides, the gap in r²SCAN with a U was up to 1.5 eV too narrow.", "r²SCAN+U+rVV10 can choose the wrong magnetic order, or give one to a crystal that really has none."], "caution": "Some of these results are doubtful; see the notes after them.", "structure": {"cell": {"a": 7.063, "c": 35.708}, "sites": [["Rb", "6c", 0, 0, 0.1259], ["Rb", "6c", 0, 0, 0.2914], ["Cd", "6c", 0, 0, 0.413], ["Ni", "3a", 0, 0, 0], ["Ni", "3b", 0, 0, 0.5], ["Cl", "18h", 0.1623, 0.8377, 0.4604], ["Cl", "18h", 0.1595, 0.8405, 0.0391]], "relaxed_in": "r²SCAN+U+rVV10 (U = 2.4 eV on Ni)", "starting_structure": "a calculated one from the Alexandria database"}, "values": {"sites": {"Rb1": {"Vzz_1e21_V_per_m2": 0.85, "asymmetry": 0.0, "isotope": "87Rb", "quadrupole_coupling_size_MHz": 2.76, "highest_NQR_line_MHz": 1.38}, "Rb2": {"Vzz_1e21_V_per_m2": 1.07, "asymmetry": 0.0, "isotope": "87Rb", "quadrupole_coupling_size_MHz": 3.45, "highest_NQR_line_MHz": 1.72}, "Cd": {"Vzz_1e21_V_per_m2": -1.22, "asymmetry": 0.05}, "Ni1": {"Vzz_1e21_V_per_m2": -0.032, "asymmetry": 0.76, "isotope": "61Ni", "quadrupole_coupling_size_MHz": 0.123, "highest_NQR_line_MHz": 0.067}, "Ni2": {"Vzz_1e21_V_per_m2": 0.199, "asymmetry": 0.03, "isotope": "61Ni", "quadrupole_coupling_size_MHz": 0.779, "highest_NQR_line_MHz": 0.389}, "Cl1": {"Vzz_1e21_V_per_m2": -7.48, "asymmetry": 0.41, "Vzz_axis": "at right angles to c", "isotope": "35Cl", "quadrupole_coupling_size_MHz": 14.8, "highest_NQR_line_MHz": 7.59}, "Cl2": {"Vzz_1e21_V_per_m2": 13.6, "asymmetry": 0.02, "Vzz_axis": "along its bonds to Cd and Ni", "isotope": "35Cl", "quadrupole_coupling_size_MHz": 26.8, "highest_NQR_line_MHz": 13.4}}}, "ground_state": {"method": "r²SCAN+U+rVV10", "program": "our DFT code", "energy_above_hull_meV_per_atom": 28, "magnetic_order": "antiferromagnetic"}, "notes_on_the_results": {"notes": ["By Löwdin's projections, Cl1's p orbital along the axis of Vzz holds 1.96 electrons, and the two across it 1.86 each on average; Cl2's p orbital along the axis of Vzz holds 1.78 electrons, and the two across it 1.96 each on average. These counts move charge from anions to cations, so they compare only between sites with like neighbours, and to about 0.03 electron. In our tests an imbalance of under 0.2 electron followed the gradient poorly.", "The gradient at Ni1 and Ni2 is less sure than the known error says. In our repeats of gradients over 0.3 × 10²¹ V/m² that passed our other checks, our DFT code's and VASP's sizes differed by over a quarter at 17 of 48 sites of Ni and 12 of 44 of Ir, against 4% of all others."]}, "run_times": {"this_property": ["Our DFT code, r²SCAN+U+rVV10 single point with electric field gradients (40 atoms, 54 k-points, spin-polarised): 42 s on 16 vCPUs (AMD EPYC).", "Our DFT code, r²SCAN+U+rVV10 single point (40 atoms, 54 k-points, spin-polarised): 96 s on 16 vCPUs (Intel Xeon).", "Together these used 37 vCPU-minutes."]}}